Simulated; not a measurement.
{"formula": "CuMo2SbO8", "space_group": "C2/c", "property": "infrared spectrum", "method": {"name": "r²SCAN, from the harmonic vibrations at Γ and the Born charges", "program": "dft", "known_error": "In our tests of r²SCAN on 200 measured infrared and Raman lines of 41 crystals, half of the frequencies were within 1.6% and nine in ten within 7%, soft ones worst, but no intensity was compared with a measurement."}, "notes": ["By symmetry, the optical modes are 16Ag + 17Bg, seen in Raman spectra alone; and 18Au + 18Bu, seen in infrared spectra alone.", "Only a few kinds of bond are examined in naming a mode's motion, so it may also stretch others.", "The lines are at their harmonic, transverse frequencies. Stability away from Γ wasn't calculated. Intensities are areas, averaged over directions and for a mole of the formula as it's written. A relative one has the largest as 100, and is null where symmetry forbids the line. Brackets give the direction of the field that is absorbed. Only the main shares of the kinetic energy are given.", "The values leave out spin–orbit coupling.", "The remaining notes are on the crystal's structure and ground state.", "r²SCAN binds monovalent Cu in oxides too weakly against divalent Cu and the metal, by about 0.1 eV for each Cu atom in our test against measurement. So it makes Cu₂O unstable against CuO and Cu, though the real one is stable.", "r²SCAN puts Cu's and Ag's filled d levels too high, so such a compound's gap is typically 0.8 to 1.5 eV too narrow, and can close."], "structure": {"cell": {"a": 21.811, "b": 4.907, "c": 5.561, "beta": 100.56}, "sites": [["Cu", "4c", 0.25, 0.25, 0], ["Mo", "8f", 0.1379, 0.2425, 0.2758], ["Sb", "4e", 0, 0.6915, 0.25], ["O", "8f", 0.0525, 0.4108, 0.1179], ["O", "8f", 0.1049, 0.0365, 0.4834], ["O", "8f", 0.1613, 0.4583, 0.9512], ["O", "8f", 0.2112, 0.0823, 0.2802]], "relaxed_in": "r²SCAN", "starting_structure": "a measured one from the Crystallography Open Database"}, "values": {"infrared_active_lines": 36, "strongest_line_cm-1": 514, "its_intensity_km_per_mol": 3551, "total_intensity_km_per_mol": 16268, "highest_polar_longitudinal_frequency_cm-1": 880, "lines": [{"frequency_cm-1": 60, "symmetry": "Bu (⊥ b)", "relative_intensity": 2, "raman_active": false, "kinetic_energy": "Sb 59%, O 20%, Mo 17%"}, {"frequency_cm-1": 67, "symmetry": "Ag", "relative_intensity": null, "raman_active": true, "kinetic_energy": "Mo 64%, O 36%"}, {"frequency_cm-1": 68, "symmetry": "Bg", "relative_intensity": null, "raman_active": true, "kinetic_energy": "Mo 48%, O 27%, Sb 25%"}, {"frequency_cm-1": 95, "symmetry": "Bu (⊥ b)", "relative_intensity": 2, "raman_active": false, "kinetic_energy": "Cu 80%"}, {"frequency_cm-1": 99, "symmetry": "Au (∥ b)", "relative_intensity": 0, "raman_active": false, "kinetic_energy": "Cu 72%, Sb 22%"}, {"frequency_cm-1": 102, "symmetry": "Bg", "relative_intensity": null, "raman_active": true, "kinetic_energy": "Sb 76%, Mo 18%"}, {"frequency_cm-1": 107, "symmetry": "Au (∥ b)", "relative_intensity": 0, "raman_active": false, "kinetic_energy": "Cu 87%"}, {"frequency_cm-1": 111, "symmetry": "Bu (⊥ b)", "relative_intensity": 0, "raman_active": false, "kinetic_energy": "Cu 71%, O 16%"}, {"frequency_cm-1": 121, "symmetry": "Ag", "relative_intensity": null, "raman_active": true, "kinetic_energy": "O 69%, Mo 26%"}, {"frequency_cm-1": 136, "symmetry": "Bu (⊥ b)", "relative_intensity": 1, "raman_active": false, "kinetic_energy": "O 68%, Cu 22%"}, {"frequency_cm-1": 136, "symmetry": "Au (∥ b)", "relative_intensity": 0, "raman_active": false, "kinetic_energy": "Sb 31%, Mo 27%, Cu 23%"}, {"frequency_cm-1": 143, "symmetry": "Ag", "relative_intensity": null, "raman_active": true, "kinetic_energy": "O 51%, Mo 42%"}, {"frequency_cm-1": 150, "symmetry": "Au (∥ b)", "relative_intensity": 0, "raman_active": false, "kinetic_energy": "Cu 67%, Mo 23%"}, {"frequency_cm-1": 152, "symmetry": "Bg", "relative_intensity": null, "raman_active": true, "kinetic_energy": "Mo 63%, O 19%, Sb 18%"}, {"frequency_cm-1": 158, "symmetry": "Bu (⊥ b)", "relative_intensity": 2, "raman_active": false, "kinetic_energy": "Cu 68%, Sb 17%"}, {"frequency_cm-1": 175, "symmetry": "Au (∥ b)", "relative_intensity": 5, "raman_active": false, "kinetic_energy": "Mo 45%, O 31%, Cu 23%"}, {"frequency_cm-1": 180, "symmetry": "Bu (⊥ b)", "relative_intensity": 7, "raman_active": false, "kinetic_energy": "O 50%, Sb 31%"}, {"frequency_cm-1": 182, "symmetry": "Bg", "relative_intensity": null, "raman_active": true, "kinetic_energy": "O 57%, Sb 39%"}, {"frequency_cm-1": 189, "symmetry": "Ag", "relative_intensity": null, "raman_active": true, "kinetic_energy": "Sb 43%, Mo 30%, O 27%"}, {"frequency_cm-1": 193, "symmetry": "Bu (⊥ b)", "relative_intensity": 5, "raman_active": false, "kinetic_energy": "O 49%, Mo 31%"}, {"frequency_cm-1": 207, "symmetry": "Ag", "relative_intensity": null, "raman_active": true, "kinetic_energy": "O 96%"}, {"frequency_cm-1": 214, "symmetry": "Bg", "relative_intensity": null, "raman_active": true, "kinetic_energy": "O 73%, Sb 16%"}, {"frequency_cm-1": 226, "symmetry": "Au (∥ b)", "relative_intensity": 15, "raman_active": false, "kinetic_energy": "O 65%, Mo 33%"}, {"frequency_cm-1": 231, "symmetry": "Ag", "relative_intensity": null, "raman_active": true, "kinetic_energy": "Sb 40%, Mo 33%, O 27%"}, {"frequency_cm-1": 239, "symmetry": "Bu (⊥ b)", "relative_intensity": 4, "raman_active": false, "kinetic_energy": "O 56%, Mo 27%"}, {"frequency_cm-1": 251, "symmetry": "Bg", "relative_intensity": null, "raman_active": true, "kinetic_energy": "O 62%, Mo 21%, Sb 17%"}, {"frequency_cm-1": 256, "symmetry": "Au (∥ b)", "relative_intensity": 7, "raman_active": false, "kinetic_energy": "O 87%"}, {"frequency_cm-1": 264, "symmetry": "Bg", "relative_intensity": null, "raman_active": true, "kinetic_energy": "O 53%, Mo 44%"}, {"frequency_cm-1": 267, "symmetry": "Ag", "relative_intensity": null, "raman_active": true, "kinetic_energy": "O 86%"}, {"frequency_cm-1": 272, "symmetry": "Bu (⊥ b)", "relative_intensity": 3, "raman_active": false, "kinetic_energy": "O 84%"}, {"frequency_cm-1": 278, "symmetry": "Au (∥ b)", "relative_intensity": 0, "raman_active": false, "kinetic_energy": "Mo 50%, O 41%"}, {"frequency_cm-1": 282, "symmetry": "Ag", "relative_intensity": null, "raman_active": true, "kinetic_energy": "O 89%"}, {"frequency_cm-1": 287, "symmetry": "Bg", "relative_intensity": null, "raman_active": true, "kinetic_energy": "O 87%"}, {"frequency_cm-1": 293, "symmetry": "Bu (⊥ b)", "relative_intensity": 13, "raman_active": false, "kinetic_energy": "O 88%"}, {"frequency_cm-1": 306, "symmetry": "Ag", "relative_intensity": null, "raman_active": true, "kinetic_energy": "O 87%"}, {"frequency_cm-1": 318, "symmetry": "Au (∥ b)", "relative_intensity": 0, "raman_active": false, "kinetic_energy": "O 93%"}, {"frequency_cm-1": 326, "symmetry": "Bg", "relative_intensity": null, "raman_active": true, "kinetic_energy": "O 84%, Mo 15%"}, {"frequency_cm-1": 328, "symmetry": "Bu (⊥ b)", "relative_intensity": 36, "raman_active": false, "kinetic_energy": "O 82%, Mo 17%"}, {"frequency_cm-1": 347, "symmetry": "Bu (⊥ b)", "relative_intensity": 22, "raman_active": false, "kinetic_energy": "O 85%"}, {"frequency_cm-1": 349, "symmetry": "Au (∥ b)", "relative_intensity": 4, "raman_active": false, "kinetic_energy": "O 87%"}, {"frequency_cm-1": 359, "symmetry": "Au (∥ b)", "relative_intensity": 4, "raman_active": false, "kinetic_energy": "O 86%"}, {"frequency_cm-1": 367, "symmetry": "Bg", "relative_intensity": null, "raman_active": true, "kinetic_energy": "O 78%, Mo 22%"}, {"frequency_cm-1": 376, "symmetry": "Ag", "relative_intensity": null, "raman_active": true, "kinetic_energy": "O 86%"}, {"frequency_cm-1": 381, "symmetry": "Bu (⊥ b)", "relative_intensity": 12, "raman_active": false, "kinetic_energy": "O 87%"}, {"frequency_cm-1": 391, "symmetry": "Bg", "relative_intensity": null, "raman_active": true, "kinetic_energy": "O 97%"}, {"frequency_cm-1": 394, "symmetry": "Au (∥ b)", "relative_intensity": 0, "raman_active": false, "kinetic_energy": "O 99%"}, {"frequency_cm-1": 405, "symmetry": "Ag", "relative_intensity": null, "raman_active": true, "kinetic_energy": "O 94%"}, {"frequency_cm-1": 414, "symmetry": "Bu (⊥ b)", "relative_intensity": 5, "raman_active": false, "kinetic_energy": "O 96%"}, {"frequency_cm-1": 419, "symmetry": "Bg", "relative_intensity": null, "raman_active": true, "kinetic_energy": "O 95%"}, {"frequency_cm-1": 420, "symmetry": "Au (∥ b)", "relative_intensity": 0, "raman_active": false, "kinetic_energy": "O 97%"}, {"frequency_cm-1": 455, "symmetry": "Bg", "relative_intensity": null, "raman_active": true, "kinetic_energy": "O 96%"}, {"frequency_cm-1": 465, "symmetry": "Ag", "relative_intensity": null, "raman_active": true, "kinetic_energy": "O 97%"}, {"frequency_cm-1": 479, "symmetry": "Au (∥ b)", "relative_intensity": 5, "raman_active": false, "kinetic_energy": "O 90%", "motion": "stretches Mo–O"}, {"frequency_cm-1": 514, "symmetry": "Bu (⊥ b)", "relative_intensity": 100, "raman_active": false, "kinetic_energy": "O 93%", "motion": "stretches Mo–O"}, {"frequency_cm-1": 580, "symmetry": "Bg", "relative_intensity": null, "raman_active": true, "kinetic_energy": "O 96%", "motion": "stretches Mo–O"}, {"frequency_cm-1": 581, "symmetry": "Au (∥ b)", "relative_intensity": 39, "raman_active": false, "kinetic_energy": "O 93%"}, {"frequency_cm-1": 662, "symmetry": "Bg", "relative_intensity": null, "raman_active": true, "kinetic_energy": "O 92%", "motion": "stretches Mo–O"}, {"frequency_cm-1": 667, "symmetry": "Au (∥ b)", "relative_intensity": 62, "raman_active": false, "kinetic_energy": "O 92%", "motion": "stretches Mo–O"}, {"frequency_cm-1": 680, "symmetry": "Ag", "relative_intensity": null, "raman_active": true, "kinetic_energy": "O 97%", "motion": "stretches Mo–O"}, {"frequency_cm-1": 719, "symmetry": "Bu (⊥ b)", "relative_intensity": 78, "raman_active": false, "kinetic_energy": "O 92%", "motion": "stretches Mo–O"}, {"frequency_cm-1": 721, "symmetry": "Ag", "relative_intensity": null, "raman_active": true, "kinetic_energy": "O 88%", "motion": "stretches Mo–O"}, {"frequency_cm-1": 738, "symmetry": "Bg", "relative_intensity": null, "raman_active": true, "kinetic_energy": "O 83%, Mo 17%", "motion": "stretches Mo–O"}, {"frequency_cm-1": 771, "symmetry": "Bu (⊥ b)", "relative_intensity": 2, "raman_active": false, "kinetic_energy": "O 82%, Mo 18%", "motion": "stretches Mo–O"}, {"frequency_cm-1": 774, "symmetry": "Ag", "relative_intensity": null, "raman_active": true, "kinetic_energy": "O 87%", "motion": "stretches Mo–O"}, {"frequency_cm-1": 781, "symmetry": "Au (∥ b)", "relative_intensity": 8, "raman_active": false, "kinetic_energy": "O 85%", "motion": "stretches Mo–O"}, {"frequency_cm-1": 782, "symmetry": "Bu (⊥ b)", "relative_intensity": 10, "raman_active": false, "kinetic_energy": "O 86%", "motion": "stretches Mo–O"}, {"frequency_cm-1": 817, "symmetry": "Ag", "relative_intensity": null, "raman_active": true, "kinetic_energy": "O 82%, Mo 18%", "motion": "stretches Mo–O"}, {"frequency_cm-1": 879, "symmetry": "Au (∥ b)", "relative_intensity": 1, "raman_active": false, "kinetic_energy": "O 95%", "motion": "stretches Mo–O"}, {"frequency_cm-1": 880, "symmetry": "Bg", "relative_intensity": null, "raman_active": true, "kinetic_energy": "O 96%", "motion": "stretches Mo–O"}]}, "ground_state": {"method": "r²SCAN", "program": "dft", "energy_above_hull_meV_per_atom": 4, "magnetic_order": "none"}, "notes_on_the_results": {"notes": ["The Born charges, as means over directions and each element's atoms, are 0.48 for Cu, 6.58 for Mo, 4.63 for Sb and −2.29 for O. A line's dipole needn't follow from the mean Born charges, since their principal values run from 0.18 to 0.75 for Cu, from 5.02 to 7.63 for Mo, from 3.39 to 5.85 for Sb and from −5.69 to −0.47 for O."]}, "run_times": {"this_property": ["r²SCAN DFPT Γ-point phonons, permittivity and Born charges with their ground state (24 atoms, 100 k-points, further k-points of its own for the field's response): 3.9 min on 16 vCPUs (Intel Xeon)."]}}